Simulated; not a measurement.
{"formula": "Ca3ScSn12", "space_group": "P4/mmm", "property": "electric field gradients and quadrupole couplings", "method": {"name": "r²SCAN", "program": "dft", "known_error": "In our tests on 74 crystals, 83 quadrupole couplings of various elements lay typically 10% from the measured ones, and within 25% four times in five, though small ones can be far off."}, "notes": ["The gradients are for atoms at rest. Vzz is the tensor's principal value of largest size. A coupling is the size of eQVzz/h, for the isotope's tabulated quadrupole moment Q (Stone, IAEA, INDC(NDS)-0833, 2021). A site's number counts its element's sites in the structure's order.", "Spin–orbit coupling is left out, which can move the gradients at and beside Sn. In our tests it moved some heavy elements' by next to nothing, and Bi's in Bi₂Se₃ by over half.", "The remaining notes are on the crystal's structure and ground state.", "r²SCAN puts grey tin, the reference for Sn, about 0.1 eV per atom too far below white tin, the metal (against the real difference in Mehl et al., arXiv:2010.07168). So a metal's formation energy can be about 0.1 eV too high for each Sn atom, as our fit to measured intermetallics also finds, with a wide scatter. That changes its energy above the hull only where elemental Sn is a competing phase."], "caution": "Some of these results are doubtful; see the notes after them.", "values": {"sites": {"Ca1": {"Vzz_1e21_V_per_m2": 0.01}, "Ca2": {"Vzz_1e21_V_per_m2": 0.31, "asymmetry": 0.0, "isotope": "43Ca", "quadrupole_coupling_size_MHz": 0.307, "highest_NQR_line_MHz": 0.066}, "Sc": {"Vzz_1e21_V_per_m2": -0.72, "asymmetry": 0.0, "Vzz_axis": "along c", "isotope": "45Sc", "quadrupole_coupling_size_MHz": 3.83, "highest_NQR_line_MHz": 0.82}, "Sn1": {"Vzz_1e21_V_per_m2": 13.5, "asymmetry": 0.0}, "Sn2": {"Vzz_1e21_V_per_m2": 9.01, "asymmetry": 0.0}, "Sn3": {"Vzz_1e21_V_per_m2": 14.3, "asymmetry": 0.0}, "Sn4": {"Vzz_1e21_V_per_m2": 12.6, "asymmetry": 0.05}, "Sn5": {"Vzz_1e21_V_per_m2": 14.2, "asymmetry": 0.04}}}, "structure": {"cell": {"a": 4.714, "c": 18.718}, "sites": [["Ca", "1a", 0, 0, 0], ["Ca", "2g", 0, 0, 0.2551], ["Sc", "1b", 0, 0, 0.5], ["Sn", "1c", 0.5, 0.5, 0], ["Sn", "1d", 0.5, 0.5, 0.5], ["Sn", "2h", 0.5, 0.5, 0.2527], ["Sn", "4i", 0, 0.5, 0.1268], ["Sn", "4i", 0, 0.5, 0.3817]], "relaxed_in": "r²SCAN", "starting_structure": "a calculated one from the Alexandria database"}, "ground_state": {"method": "r²SCAN", "program": "dft", "energy_above_hull_meV_per_atom": 71, "magnetic_order": "none"}, "notes_on_the_results": {"notes": ["At Ca1, Ca2, Sn1, Sn2, Sn3, Sn4 and Sn5, a coarser mesh of k-points may change the gradient by up to a quarter, or by 0.04 × 10²¹ V/m² where it is small.", "At Ca1 the asymmetry comes out as 0.00, and 43Ca's coupling and highest NQR line as 0.014 and 0.003 MHz. Only Vzz is given as a value, and it shows only that the gradient is near zero, since in a metal so small a one may be mostly the k-mesh's noise."]}, "run_times": {"this_property": ["r²SCAN single point with electric field gradients, 2 runs (16 atoms): 12 s (256 k-points) and 18 s (484 k-points) on 16 vCPUs (AMD EPYC)."]}}